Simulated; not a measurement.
{"formula": "CsBa2Mn2F11", "space_group": "I4/mmm", "property": "relaxed structure and formation energy", "method": {"name": "r²SCAN+U (U = 1.7 eV on Mn)", "program": "dft", "known_error": "On oxides and halides with a U in our tests, it missed measured formation enthalpies by 0.03 eV per atom and volumes by 1% on average. Its competing phases and elements may have used any of our builds. Put on one zero, their energies agreed within 0.13 meV per atom in nine of ten, but about one magnetic run in fifty ended in another state."}, "notes": ["A learned potential took the relaxation's first steps, and DFT finished it. No distortion of lower symmetry was looked for, except any that an order of spins or orbitals brings, so the crystal may be unstable against one.", "The hull is built from a list of measured and predicted phases of these elements, in the same method. Most of those were relaxed by a learned potential and then loosely by DFT, which in a few left the potential's cell as it was.", "The energies of the metals with a U, and of O₂, F₂ and Cl₂, each have a shift that is fitted to measured formation enthalpies.", "In our tests on fluorides of Cr and Co, the method favoured the metal's higher valence by about 0.2 eV per metal atom, which bears on the energy above the hull.", "A label such as F1 counts that element's sites, in the structure's order.", "The formation energy is relative to bcc Cs, bcc Ba, Mn's fitted energy and F₂'s fitted energy.", "Our list of phases has no other structure of this formula, so none was compared.", "Its gap is called direct or indirect in the zone of the magnetic cell, which is twice as large as the crystal's primitive cell and folds its bands.", "In our tests on five chlorides and bromides, the gap in r²SCAN with a U was up to 1.5 eV too narrow. We have tested no fluoride, whose gap may be several eV too narrow.", "r²SCAN+U can choose the wrong magnetic order, or give one to a crystal that really has none."], "caution": "Some of these results are doubtful; see the notes after them.", "structure": {"cell": {"a": 5.772, "c": 16.576}, "sites": [["Cs", "2a", 0, 0, 0], ["Ba", "4d", 0, 0.5, 0.25], ["Mn", "4e", 0, 0, 0.3781], ["F", "2b", 0, 0, 0.5], ["F", "4e", 0, 0, 0.2488], ["F", "16m", 0.2275, 0.2275, 0.3662]], "relaxed_in": "r²SCAN+U (U = 1.7 eV on Mn)", "before_relaxation": {"source": "a calculated one, made by putting other elements into a structure from the Materials Project or the Crystallography Open Database and relaxing it with the learned potential PET-OMat", "space_group": "I4/mmm", "cell": {"a": 5.952, "c": 16.479}, "sites": [["Cs", "2a", 0, 0, 0], ["Ba", "4d", 0, 0.5, 0.25], ["Mn", "4e", 0, 0, 0.3765], ["F", "2b", 0, 0, 0.5], ["F", "4e", 0, 0, 0.2477], ["F", "16m", 0.2252, 0.2252, 0.3653]]}}, "values": {"formation_energy_eV_per_atom": -3.406, "energy_above_hull_meV_per_atom": 8, "band_gap_eV": 1.88, "gap_is_direct": false, "least_direct_gap_eV": 1.98, "density_g_per_cm3": 4.37, "volume_Å3_per_atom": 17.26, "magnetic_order": "antiferromagnetic", "kind_of_order_is_decided_in_this_method": true, "net_moment_μB_per_formula_unit": 0.0, "dimensions_of_bonding": 3, "is_polar": false, "nearest_neighbours_Å": {"Mn–F": 1.87, "Ba–F": 2.81, "Cs–F": 3.14}, "neighbours": {"Cs": "8 F at 3.14 Å [distorted CsF₈ cube]", "Ba": "12 F (8 at 2.81 and 4 at 2.89 Å) [BaF₁₂ cuboctahedron]", "Mn": "6 F (4 at 1.87, 1 at 2.02 and 1 at 2.14 Å) [MnF₆ octahedron, uneven bonds, angles 84 to 96°]", "F1": "2 Mn at 2.02 Å (180° apart)", "F2": "1 Mn at 2.14 Å and 4 Ba at 2.89 Å", "F3": "1 Mn at 1.87 Å, 2 Ba at 2.81 Å and 1 Cs at 3.14 Å"}, "shortest_distances_of_other_pairs_Å": {"Ba–Mn": 3.58}, "lowest_mixture_of_other_formulas": [{"formula": "BaMnF5", "space_group": "P2_12_12_1", "share_of_atoms": 0.438, "formation_energy_eV_per_atom": -3.454, "structure_is_from": "the Materials Project"}, {"formula": "CsMnF4", "space_group": "P4/n", "share_of_atoms": 0.375, "formation_energy_eV_per_atom": -2.977, "structure_is_from": "the Materials Project"}, {"formula": "BaF2", "space_group": "Fm-3m", "share_of_atoms": 0.188, "formation_energy_eV_per_atom": -4.197, "structure_is_from": "the Materials Project"}], "energy_above_that_mixture_meV_per_atom": 8}, "notes_on_the_results": {"notes": ["Through its 12 F, Ba shares faces with 4 Ba and 4 Mn, and corners with 4 Ba. Through its 6 F, Mn shares faces with 4 Ba, and a corner with 1 Mn (Mn–F–Mn 180°). That count leaves out Cs.", "Occupations of the d shells' natural orbitals, out of 1 for each spin, with U = 1.7 eV on Mn: Mn, majority 1.00 × 2, 0.99 × 2, 0.35 and minority 0.21, 0.14, 0.08, 0.07 × 2.", "The electrons with a U may settle in several states, and this is the lowest that a search found in this cell."]}, "run_times": {"relaxation_and_ground_state": ["The learned potential PET-OMat, first guess at the structure, which DFT may not use (16 atoms): 11 s on 4 vCPUs (AMD EPYC).", "r²SCAN+U single point, 12 runs (spin-polarised): from 17 s (16 atoms, 32 k-points, light settings) to 44 s (32 atoms, 16 k-points, light settings) on 4 vCPUs (Intel Xeon), summing to 5.7 min.", "r²SCAN+U single point, 3 runs (32 atoms, spin-polarised): from 28 s (32 k-points, light settings) to 43 s (100 k-points) on 16 vCPUs (Intel Xeon), summing to 1.7 min.", "r²SCAN+U search for the lowest filling of the orbitals, 2 runs (9 k-points, spin-polarised, light settings): 20 s (32 atoms) and 27 s (16 atoms) on 4 vCPUs (Intel Xeon).", "r²SCAN+U relaxation (16 atoms, 32 k-points, spin-polarised, 7 steps): 15 s on 16 vCPUs (Intel Xeon).", "r²SCAN+U single point with band energies, 2 runs (32 atoms, 100 k-points, spin-polarised): 50 s (bands at 30 k-points) and 88 s (bands at 14 k-points) on 16 vCPUs.", "Together these used 94 vCPU-minutes."]}}